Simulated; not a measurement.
{"formula": "InGe2TaO8", "space_group": "I-4m2", "property": "band gap", "method": {"name": "HSE06, without phonons or spin–orbit coupling, but for the values that name the coupling", "program": "dft"}, "notes": ["The change that spin–orbit coupling makes to the gap is from HSE06 made self-consistent with it.", "Coordinates of k are in the reciprocal axes of the conventional cell."], "values": {"band_gap_eV": 5.25, "gap_type": "indirect", "valence_top_at": "zone-boundary point k = (0.5, 0.5, 0)", "conduction_bottom_at": "Γ", "least_direct_gap_eV": 5.36, "least_direct_gap_at": "Γ", "band_gap_with_spin_orbit_eV": 5.25, "least_direct_gap_with_spin_orbit_eV": 5.36}, "structure": {"cell": {"a": 6.61, "c": 6.259}, "sites": [["In", "2a", 0, 0, 0], ["Ge", "2b", 0, 0, 0.5], ["Ge", "2c", 0, 0.5, 0.25], ["Ta", "2d", 0, 0.5, 0.75], ["O", "8i", 0.199, 0, 0.317], ["O", "8i", 0.3191, 0, 0.9537]], "relaxed_in": "r²SCAN", "starting_structure": "a calculated one from the Alexandria database"}, "ground_state": {"method": "r²SCAN", "program": "dft", "energy_above_hull_meV_per_atom": 92, "band_gap_eV": 4.19, "band_gap_with_spin_orbit_eV": 4.19, "magnetic_order": "none"}, "notes_on_the_results": {"on_the_method": {"known_error": "In our tests on 35 oxides of early transition metals to which it gave over 4 eV, HSE06's gap was always wider than the measured one, mostly an edge of absorption, by 1.0 eV on average."}}, "run_times": {"this_property": ["HSE06 single point with band energies, 2 runs (12 atoms): 9 s (3×3×3 k-mesh, bands at 2 k-points) and 13 s (32 k-points, bands at 3 k-points) on 16 vCPUs (AMD EPYC).", "HSE06+SOC single point with band energies (12 atoms, 3×3×3 k-mesh, bands at 2 k-points): 47 s on 16 vCPUs (AMD EPYC).", "Together these used 18 vCPU-minutes."]}}